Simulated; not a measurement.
{"formula": "Sr2MgO2Cl2", "space_group": "I4/mmm", "property": "orbital make-up of the electronic states", "method": {"name": "r²SCAN, with Löwdin's projections of the states", "program": "our DFT code", "known_error": "In our tests on 61 crystals, our DFT code and VASP agreed within 0.05 eV on a centre and 1 point on a share nine times in ten, but another choice of orbitals often changes a share by 10 to 60% of itself, and typically moves a centre by 0.1 eV, or by 0.3 for an early metal's d and 0.7 for a metal's p."}, "notes": ["Our DFT code projects the states on free atoms' orbitals, made orthogonal by Löwdin's method, and our own script averages over energy, so counts and shares are approximate.", "A shell's centre is the mean energy of the middle 80% of its filled states, over all its element's atoms, and its marks are the means around their 10% and 90% points. Its count includes its share of the bonds, so a formally empty shell has one too.", "What a shell has below the lowest energy that is counted, as in the 2s bands of N, O and F, is left out, so its count can be short.", "Energies are from the valence-band top, and states are counted down to −12 eV. A shell may have gaps between its marks, so its centre is a mean and needn't be a level. Weight in a distant band can pull a mark far out, and the centre too.", "The shares of the highest filled and the lowest empty state are means over any states that are degenerate with them. Those within 0.3 eV can differ, since a flatter band nearby can outweigh that state.", "The rest of the states lies in shells that aren't named, such as most elements' outer s, or in no orbital, as between the atoms. Most metals' empty p shells aren't projected on, so their neighbours' counts and shares take in part of that weight.", "The empty d shell of Sr is projected on for the shares, and not for the counts.", "The d shell of Sr is wide enough to take in part of the neighbours' states, so its weight in the filled states can be too high.", "The remaining notes are on the crystal's structure and ground state.", "The gap in r²SCAN is typically 20 to 30% too narrow, by our tests."], "values": {"filled_shells": {"O 2p": {"electrons_per_atom": 5.5, "centre_eV": -1.44, "lower_mark_eV": -2.9, "upper_mark_eV": -0.5}, "Cl 3p": {"electrons_per_atom": 5.7, "centre_eV": -3.43, "lower_mark_eV": -4.3, "upper_mark_eV": -2.4}}, "shares_within_0.3_eV_of_the_valence_band_top_percent": {"O 2p": 93, "Sr 4d": 5, "Cl 3p": 1, "the rest": 1}, "shares_within_0.3_eV_of_the_conduction_band_bottom_percent": {"Sr 4d": 80, "Cl 3p": 1, "O 2p": 1, "the rest": 18}, "shares_of_the_highest_filled_state_percent": {"O 2p": 94, "Sr 4d": 6, "the rest": 1}, "shares_of_the_lowest_empty_state_percent": {"Sr 4d": 81, "the rest": 19}}, "structure": {"cell": {"a": 4.077, "c": 15.145}, "sites": [["Sr", "4e", 0, 0, 0.3936], ["Mg", "2a", 0, 0, 0], ["O", "4c", 0, 0.5, 0], ["Cl", "4e", 0, 0, 0.1794]], "relaxed_in": "r²SCAN", "starting_structure": "a calculated one from the Open Quantum Materials Database"}, "ground_state": {"method": "r²SCAN", "program": "our DFT code", "energy_above_hull_meV_per_atom": 32, "magnetic_order": "none"}, "run_times": {"this_property": ["Our DFT code, r²SCAN single point with density of states, 2 runs (7 atoms, 7×7×7 k-mesh, 14×14×14 k-mesh for the density of states): 12 s each on 16 vCPUs (Intel Xeon).", "Of these, the runs added for the analysis of the shells (methods run: r²SCAN) used 3.2 vCPU-minutes.", "Of these, the runs added for the analysis of the band edges (methods run: r²SCAN) used 3.2 vCPU-minutes.", "A calculation may also rest on runs that weren't added for it."]}}